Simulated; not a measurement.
{"formula": "SnP3O9", "space_group": "P312", "property": "spin–orbit splittings at the band edges", "method": {"name": "r²SCAN with spin–orbit coupling", "program": "dft", "known_error": "In our tests on 11 semiconductors with no atom heavier than tellurium, r²SCAN's split-off energies were typically 5% under the measured ones (in Carrier and Wei, arXiv:cond-mat/0403409), while its gaps are usually too narrow, and its spin splittings have had only one test against measurement (Sakano et al., arXiv:1205.3005)."}, "notes": ["The bands, and so the gap, were made self-consistent with spin–orbit coupling, with no atom moved.", "Coordinates of k are in the reciprocal axes of the conventional cell.", "The remaining notes are on the crystal's structure and ground state.", "The gap in r²SCAN is typically 20 to 30% too narrow, by our tests."], "caution": "The crystal's structure or ground state is in some doubt; see the notes after the results.", "values": {"r²SCAN_gap_without_the_coupling_eV": 3.81, "r²SCAN_gap_with_the_coupling_eV": 3.8, "valence_top_at": "near k = (0.33, 0, 0.5)", "conduction_bottom_at": "A", "valence_spin_splitting_meV": 0, "conduction_spin_splitting_meV": 0, "conduction_spin_splitting_coefficient_α_eV_Å": "under 0.05"}, "structure": {"cell": {"a": 6.854, "c": 10.44}, "sites": [["Sn", "1a", 0, 0, 0], ["Sn", "1b", 0, 0, 0.5], ["P", "6l", 0.1238, 0.3957, 0.2786], ["O", "6l", 0.0542, 0.3056, 0.1485], ["O", "6l", 0.102, 0.4881, 0.6963], ["O", "6l", 0.2443, 0.0014, 0.39]], "relaxed_in": "r²SCAN", "starting_structure": "a calculated one from the Materials Project"}, "ground_state": {"method": "r²SCAN", "program": "dft", "energy_above_hull_meV_per_atom": 34, "magnetic_order": "none"}, "notes_on_the_results": {"notes": ["Without the coupling, neither edge is a threefold level that lies clear of the other bands, so no split-off energy is given.", "Spins at the valence edge: the band's two branches lie within 1 meV of each other. The edge lies 0.176 Å⁻¹ from L, where time reversal makes them meet, and 1.6 meV higher than the band there. That is more than the splitting, so the edge has been moved by something else, and no linear coefficient describes it.", "Spins at the conduction edge: the band's two branches lie within 1 meV of each other. Near A they have no splitting that is linear in k, or one with a coefficient under 0.05 eV Å. The fit gives about 0.008, which is too small to be resolved here.", "The remaining notes are on the crystal's structure and ground state.", "Learned potentials relaxed some other structures of this formula and put them higher, and DFT didn't calculate them, so one may still be lower."]}, "run_times": {"this_property": ["r²SCAN+SOC single point with band energies (26 atoms, 24 k-points, with a search for the band edges over many further k-points): 87 s on 16 vCPUs (AMD EPYC)."]}}